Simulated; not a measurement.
{"material": "LaIr2Ge2", "space_group": "P4/nmm (129)", "method": "Plane-wave PAW DFT in our DFT code, on a perfect, fully ordered crystal, which may really be disordered, or stable only at another pressure or temperature. The main method, r²SCAN, relaxed it at 0 K within its space group, and searched its primitive cell for a lower electronic or magnetic state. Its Fermi surface is in r²SCAN, PBEsol, LAK (the meta-GGA of Lebeda, Aschebrock and Kümmel), HSE06 and r²SCAN with spin–orbit coupling, all from that structure and any moments, with no further search. Spin–orbit coupling is left out unless it's named. The interpolated bands were cut into sheets at a row of energies, for a thermal mean at 295 K, and Chambers's formula was summed over the electrons' semiclassical orbits on them, without magnetic breakdown. Except in any section on phonons, the scattering isn't calculated. Every state is assumed to have either the same mean free path λ or the same relaxation time, whose size then cancels from the weak-field Hall coefficient.", "definitions": "The Hall tensor R is that of E = (R B) × J, and is negative for electrons. Its mean is a third of its trace. The Hall density is 1/|eR|, from that mean, and counts the carriers only for a single round pocket. ρλ is the resistivity times an equal path, and its mean is that of the mean conductivity. The Hall mobility is the size of the mean R over the mean resistivity, so in an anisotropic metal it mixes directions. It's left out where the anisotropy is extreme, or puts it above the mobility for every choice of axes. The ballistic conductance is per area of the named plane. x lies along a, y in the plane of a and b, and z at right angles to both.", "tests": "Our tests, as shares of a Hall tensor's largest component (or of 0.5e-10 m³/C, if that is more), for assumed scattering: in the main method, finer meshes and sheets moved about 4,000 metals' tensors at 0 K by a median 0.3%, about one in 100 by over 10%, and the worst by 56%. Our own sum over the triangles stands in for the orbits where the usual sheets failed, where ρλ differs over tenfold between directions, or where the tensors at 0 and 295 K lie very far apart. In PBEsol, VASP with BoltzTraP2 repeated 131 cells of up to 8 atoms within a median 2.5% for equal paths and 5% for equal times, though a tenth were over about 20% off, and the worst 73%. The finer settings moved the mean transverse magnetoresistance at 100 T nm by a median 0.3% of itself and up to 20%, where it's over 0.001%. HSE06's k-mesh is twice as coarse as the others', and neither it nor the phonons' meshes were tested.", "lab_check": "Our Hall coefficients missed their lab check, which was fixed beforehand for equal paths. In 15 nonmagnetic compounds at room temperature, two of them silicides and none an aluminide, the main method's differed from the measured ones by a median 59%, with one sign wrong, and 5 of 14 elements' signs were wrong too. For equal times the compounds' differed by 57%, with no sign wrong. With the phonons' own scattering they differed by 39%, with no sign wrong, in the 14 that gave a value. Most of the measurements are of films or were read off figures, and three doubtful ones were left out. Other studies of three of our worst misses, which we looked for only afterwards, differ from those used by up to tenfold and lie nearer to ours, so these figures may overstate our errors up to twofold.", "series": ["Crystals in P4/nmm with 2+2 Ir, 2 La and 2+2 X in the primitive cell: Hall coefficients"], "doubts": ["Some of these results are doubtful; see the notes after them."], "with_the_phonons'_scattering": "Its phonons weren't calculated, so its stability is unchecked too.", "Hall_coefficient_at_295_K_for_assumed_scattering_1e-10_m3_C": {"r²SCAN": {"equal_mean_free_paths": {"field along a": 4.82, "field along c": 0.593, "mean": 3.41}, "equal_relaxation_times": {"field along a": 5.58, "field along c": -0.054, "mean": 3.7}}, "PBEsol": {"equal_mean_free_paths": {"field along a": 4.51, "field along c": 0.579, "mean": 3.2}, "equal_relaxation_times": {"field along a": 5.28, "field along c": 0.037, "mean": 3.53}}, "LAK": {"equal_mean_free_paths": {"field along a": 4.89, "field along c": 0.594, "mean": 3.46}, "equal_relaxation_times": {"field along a": 5.99, "field along c": -0.169, "mean": 3.94}}, "HSE06": {"equal_mean_free_paths": {"field along a": 5.9, "field along c": 0.76, "mean": 4.19}, "equal_relaxation_times": {"field along a": 5.93, "field along c": -0.204, "mean": 3.89}}, "r²SCAN with spin–orbit coupling": {"equal_mean_free_paths": {"field along a": 2.77, "field along c": 0.457, "mean": 2.0}, "equal_relaxation_times": {"field along a": 5.18, "field along c": -0.867, "mean": 3.17}}}, "its_mean_for_equal_paths": {"sign": "All 5 methods with a value have it positive, though they share that assumption.", "range_across_methods_1e-10_m3_C": 2.19, "as_percent_of_their_mean_size": 67.0}, "from_that_mean": {"r²SCAN": {"sign": "as of holes", "Hall_density_1e22_per_cm3": 1.83, "Hall_density_per_atom": 0.342, "Hall_mobility_for_each_nm_of_path_cm2_V_s": 2.13}, "PBEsol": {"sign": "as of holes", "Hall_density_1e22_per_cm3": 1.95, "Hall_density_per_atom": 0.365, "Hall_mobility_for_each_nm_of_path_cm2_V_s": 2.02}, "LAK": {"sign": "as of holes", "Hall_density_1e22_per_cm3": 1.81, "Hall_density_per_atom": 0.338, "Hall_mobility_for_each_nm_of_path_cm2_V_s": 2.12}, "HSE06": {"sign": "as of holes", "Hall_density_1e22_per_cm3": 1.49, "Hall_density_per_atom": 0.279, "Hall_mobility_for_each_nm_of_path_cm2_V_s": 2.54}, "r²SCAN with spin–orbit coupling": {"sign": "as of holes", "Hall_density_1e22_per_cm3": 3.12, "Hall_density_per_atom": 0.583, "Hall_mobility_for_each_nm_of_path_cm2_V_s": 1.16}}, "by_band_in_r²SCAN_for_equal_paths": {"about": "The bands near the Fermi level, upwards in energy, but for those with next to no part. Two that a screw axis sticks together on a face of the zone count as one.", "bands": [{"percent_of_the_conductivity": 17.1, "part_of_the_mean_Hall_coefficient_1e-10_m3_C": 4.12}, {"percent_of_the_conductivity": 57.1, "part_of_the_mean_Hall_coefficient_1e-10_m3_C": -0.096}, {"percent_of_the_conductivity": 25.8, "part_of_the_mean_Hall_coefficient_1e-10_m3_C": -0.607}]}, "magnetoresistance": {"about": "The rise of the resistivity in a field, in % and to no finer than 0.001, for equal paths. It depends only on the field times the path. A mean is over fields and currents along x, y and z. These values have no lab check.", "transverse_mean": {"r²SCAN": {"100 T nm": 0.79, "1000 T nm": 36.0}, "PBEsol": {"100 T nm": 0.77, "1000 T nm": 35.0}, "LAK": {"100 T nm": 0.88, "1000 T nm": 39.0}, "HSE06": {"100 T nm": 1.1, "1000 T nm": 50.0}, "r²SCAN with spin–orbit coupling": {"100 T nm": 1.0, "1000 T nm": 31.0}}, "longitudinal_mean": {"r²SCAN": {"100 T nm": 0.25, "1000 T nm": 5.4}, "PBEsol": {"100 T nm": 0.28, "1000 T nm": 5.9}, "LAK": {"100 T nm": 0.26, "1000 T nm": 5.5}, "HSE06": {"100 T nm": 0.33, "1000 T nm": 6.6}, "r²SCAN with spin–orbit coupling": {"100 T nm": 0.22, "1000 T nm": 4.9}}, "in_r²SCAN_at_100_T_nm": {"field along x": {"current along x": 0.11, "current along y": 0.2, "current along z": 1.7}, "field along y": {"current along x": 0.2, "current along y": 0.11, "current along z": 1.7}, "field along z": {"current along x": 0.45, "current along y": 0.45, "current along z": 0.53}}}, "Fermi_surface": {"r²SCAN": {"rho_lambda_1e-16_ohm_m2": {"along a": 12.1, "along c": 45.9, "mean": 16.1}, "mean_speed_1e5_m_s": 4.84, "ballistic_conductance_1e15_S_m2": {"(001)": 0.196, "(100)": 0.553, "(110)": 0.536, "(101)": 0.524, "(111)": 0.521}}, "PBEsol": {"rho_lambda_1e-16_ohm_m2": {"along a": 12.0, "along c": 45.3, "mean": 15.8}, "mean_speed_1e5_m_s": 4.51, "ballistic_conductance_1e15_S_m2": {"(001)": 0.202, "(100)": 0.559, "(110)": 0.545, "(101)": 0.531, "(111)": 0.53}}, "LAK": {"rho_lambda_1e-16_ohm_m2": {"along a": 12.3, "along c": 47.7, "mean": 16.3}, "mean_speed_1e5_m_s": 4.93, "ballistic_conductance_1e15_S_m2": {"(001)": 0.19, "(100)": 0.544, "(110)": 0.529, "(101)": 0.517, "(111)": 0.514}}, "HSE06": {"rho_lambda_1e-16_ohm_m2": {"along a": 12.2, "along c": 55.7, "mean": 16.5}, "mean_speed_1e5_m_s": 5.66, "ballistic_conductance_1e15_S_m2": {"(001)": 0.177, "(100)": 0.545, "(110)": 0.53, "(101)": 0.515, "(111)": 0.514}}, "r²SCAN with spin–orbit coupling": {"rho_lambda_1e-16_ohm_m2": {"along a": 12.8, "along c": 57.0, "mean": 17.2}, "mean_speed_1e5_m_s": 4.65, "ballistic_conductance_1e15_S_m2": {"(001)": 0.162, "(100)": 0.522, "(110)": 0.505, "(101)": 0.493, "(111)": 0.487}}}, "at_0_K": {"Hall_coefficient_1e-10_m3_C": {"r²SCAN": {"equal_mean_free_paths": {"field along a": 4.88, "field along c": 0.646, "mean": 3.47}, "equal_relaxation_times": {"field along a": 5.53, "field along c": -0.018, "mean": 3.68}}}, "largest_change_of_a_component_with_finer_meshes_and_sheets_in_r²SCAN": {"equal_mean_free_paths": {"1e-10_m3_C": 0.008, "percent_of_the_largest_component": 0.2}, "equal_relaxation_times": {"1e-10_m3_C": 0.005, "percent_of_the_largest_component": 0.1}}}, "copper_calculated_likewise": {"Hall_coefficient_at_295_K_1e-10_m3_C": {"with_the_phonons'_scattering": {"r²SCAN": -0.399, "PBEsol": -0.389, "RPBE": -0.477}, "equal_mean_free_paths": {"r²SCAN": -0.357, "PBEsol": -0.358, "LAK": -0.35, "HSE06": -0.375}, "equal_relaxation_times": {"r²SCAN": -0.452, "PBEsol": -0.453, "LAK": -0.444, "HSE06": -0.472}}, "transverse_magnetoresistance_at_100_T_nm_percent": {"r²SCAN": 0.027, "PBEsol": 0.027, "LAK": 0.027, "HSE06": 0.028}}, "structure_in_r²SCAN": {"conventional_cell": {"lengths_A": [4.2911, 4.2911, 10.158], "angles_deg": [90.0, 90.0, 90.0]}, "primitive_vectors_A": [[4.2911, 0.0, 0.0], [0.0, 4.2911, 0.0], [0.0, 0.0, 10.158]], "fractional_sites": [["La", 0.5, 0.0, 0.2559], ["La", 0.0, 0.5, 0.7441], ["Ir", 0.0, 0.0, 0.0], ["Ir", 0.5, 0.5, 0.0], ["Ir", 0.5, 0.0, 0.6269], ["Ir", 0.0, 0.5, 0.3731], ["Ge", 0.0, 0.0, 0.5], ["Ge", 0.5, 0.5, 0.5], ["Ge", 0.5, 0.0, 0.8707], ["Ge", 0.0, 0.5, 0.1293]]}, "notes_on_the_results": {"doubts": ["In HSE06 the program warned of a possible lower state, with a gap or unpaired spins, though true metals can get that warning too. None was searched for.", "For a field along at least one axis, the Hall coefficient's sign depends on the scattering.", "In r²SCAN its ρλ differs 3.8-fold between directions, so a polycrystal's Hall coefficient can lie far from this mean."]}, "run_times": ["r²SCAN relaxation of the crystal, with a search for lower electronic states, in our DFT code (10 atoms): 104 s on 32 vCPUs (AMD EPYC).", "r²SCAN Fermi sheets at 295 K, with their orbits in a magnetic field, in our DFT code (10 atoms): 362 s on 16 vCPUs (Intel Xeon).", "r²SCAN Fermi sheets at 0 K, with their orbits in a magnetic field, in our DFT code, 2 runs (10 atoms): 43 to 96 s each on 16 vCPUs (AMD EPYC, Intel Xeon).", "PBEsol Fermi sheets at 295 K, with their orbits in a magnetic field, in our DFT code (10 atoms): 91 s on 16 vCPUs (Intel Xeon).", "LAK Fermi sheets at 295 K, with their orbits in a magnetic field, in our DFT code (10 atoms): 138 s on 16 vCPUs (Intel Xeon).", "HSE06 Fermi sheets at 295 K, with their orbits in a magnetic field, in our DFT code (10 atoms): 254 s on 16 vCPUs (Intel Xeon).", "r²SCAN with spin–orbit coupling Fermi sheets at 295 K, with their orbits in a magnetic field, in our DFT code (10 atoms): 310 s on 16 vCPUs (AMD EPYC 9755)."]}